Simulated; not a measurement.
{"formula": "Hf3ZrMn8", "space_group": "R3m", "property": "magnetic ground state among collinear orders", "method": {"name": "r²SCAN", "program": "dft", "known_error": "On metals of V to Ni other than oxides and halides in our tests, it told rightly whether a magnet has a net moment or is an antiferromagnet in 82 of 96, made strong magnets' net moments 14% too large on average, and gave moments to 13 of 22 that have no magnetic order. Its competing phases and elements may have used any of our builds. Put on one zero, their energies agreed within 0.13 meV per atom in nine of ten, but about one magnetic run in fifty ended in another state."}, "notes": ["The moments are spins alone, and a site's is that within a sphere whose radius is about 0.4 of its atom's shortest bond.", "A label such as Mn1 counts that element's sites, in the structure's order.", "The values with spin–orbit coupling rest on a further run, with no atom moved and the spins started along c. All the others leave it out.", "The polarisation is averaged over about 0.1 eV.", "Moments that are too large can reverse the polarisation's sign, as they do in iron.", "In our tests r²SCAN made most magnetic metals' net moments too large, a few by over half. A weak moment can be several times too large, and even a large one may not be real.", "r²SCAN's large moments on Mn made several metals' volumes over 5% too large in our tests."], "caution": "Some of these results are doubtful; see the notes after them.", "values": {"magnetic_order": "ferrimagnetic", "kind_of_order_is_decided_in_this_method": false, "net_moment_μB_per_formula_unit": 0.56, "magnetisation_T": 0.034, "site_moments_μB": {"Mn1": 3.12, "Mn2": 3.06, "Mn3": [3.12, -2.99, -3.03], "Mn4": [3.14, -3.0, -3.05]}, "spin_polarisation_at_fermi_level_percent": 10, "with_spin_orbit": {"sizes_of_spin_moments_μB": {"Mn": {"from": 2.99, "to": 3.15}}, "net_spin_moment_μB_per_formula_unit": 0.57}, "without_it_on_the_same_k_points": {"sizes_of_spin_moments_μB": {"Mn": {"from": 2.99, "to": 3.15}}, "net_spin_moment_μB_per_formula_unit": 0.59}, "list_of_orders": [{"order": "the ground state's order (spins opposed in 2/3 of the Mn2–Mn3 pairs at 2.55 Å, 2/3 of the Mn1–Mn3 pairs at 2.56 Å, 2/3 of the Mn2–Mn4 pairs at 2.58 Å and 2/3 of the Mn2–Mn3 pairs at 4.43 Å)", "energy_meV_per_magnetic_atom": -104}, {"order": "spins opposed in 2/3 of the Mn2–Mn3 pairs at 2.55 Å, 2/3 of the Mn1–Mn3 pairs at 2.56 Å, 1/3 of the Mn2–Mn4 pairs at 2.58 Å and 2/3 of the Mn2–Mn3 pairs at 4.43 Å", "energy_meV_per_magnetic_atom": -97}, {"order": "spins opposed in all of the Mn2–Mn3 pairs at 2.55 Å, all of the Mn1–Mn3 pairs at 2.56 Å, all of the Mn2–Mn4 pairs at 2.58 Å and all of the Mn2–Mn3 pairs at 4.43 Å", "energy_meV_per_magnetic_atom": -79}, {"order": "parallel spins on Mn1, Mn2, Mn3 and Mn4 with Hf1, Hf2, Hf3 and Zr opposed", "energy_meV_per_magnetic_atom": 0}]}, "structure": {"cell": {"a": 5.139, "c": 25.083}, "sites": [["Hf", "3a", 0, 0, 0], ["Hf", "3a", 0, 0, 0.1234], ["Hf", "3a", 0, 0, 0.4993], ["Zr", "3a", 0, 0, 0.6233], ["Mn", "3a", 0, 0, 0.3117], ["Mn", "3a", 0, 0, 0.8115], ["Mn", "9b", 0.1664, 0.8336, 0.3952], ["Mn", "9b", 0.1667, 0.8333, 0.8944]], "relaxed_in": "r²SCAN", "starting_structure": "a calculated one from the Alexandria database"}, "ground_state": {"method": "r²SCAN", "program": "dft", "energy_above_hull_meV_per_atom": 37}, "notes_on_the_results": {"notes": ["By their coarse meshes of k-points, the list's energies can be several meV off.", "The magnetic order is undecided, since the lowest states are too close to rank with confidence. One of them has a net moment of 4.8 μB per formula unit, and the values are for another. Spins are opposed in 2/3 of the Mn2–Mn4 pairs at 2.56 Å and in 2/3 of the Mn2–Mn3 pairs at 2.56 Å.", "This is the lowest state found from 63 collinear starts. The list's distances and energies, per Mn, are from rougher runs with fewer k-points, on one structure close to the final one. With the two compared states relaxed and with the full k-points, this state lies 5.1 meV per Mn below the state that parallel spins led to. Some spins of a parallel start turned over by themselves, so there is no relaxed parallel state to compare with. The list leaves out further states, from −73 up.", "By our own fit to the orders' energies, the couplings compete. So a non-collinear order, which this search leaves out, may be lower.", "In its magnetic order, a distortion strains the crystal by up to 1.0% and shifts atoms by up to 0.08 Å, which is averaged out in the structure that is given."]}}